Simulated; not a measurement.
{"formula": "Cs2RbNpO5", "space_group": "Immm", "property": "refractive index and optical absorption", "method": {"name": "r²SCAN by independent particles, moved to HSE06's gap, without excitons, local fields, phonons or spin–orbit coupling", "program": "dft", "known_error": "In our tests on 54 crystals with direct gaps over 1.2 eV, it missed the refractive index measured below the gap by 3% on average, while Abbe numbers were about a quarter too high, and absorption near the edge was often only half the measured."}, "notes": ["The onsets share the error of HSE06's gap. In our three tests on gaps that end in an empty f level, HSE06 without spin–orbit coupling lay 0 to 1.1 eV above the measured optical gap.", "Coordinates of k are in the reciprocal axes of the conventional cell.", "The remaining notes are on the crystal's structure and ground state.", "Where empty 5f levels set the gap, that in r²SCAN can be far narrower than a hybrid functional's, and we haven't tested it against measurement.", "With spin–orbit coupling a gap in r²SCAN is usually too narrow, so it needn't be nearer the real one than the gap without."], "caution": "Some of these results are doubtful; see the notes after them.", "structure": {"cell": {"a": 4.362, "b": 6.491, "c": 13.701}, "sites": [["Cs", "4i", 0, 0, 0.2743], ["Rb", "2b", 0, 0.5, 0.5], ["Np", "2d", 0.5, 0, 0.5], ["O", "2c", 0.5, 0.5, 0], ["O", "8l", 0, 0.289, 0.1012]], "relaxed_in": "r²SCAN", "starting_structure": "a calculated one from the Alexandria database"}, "values": {"refractive_index_at_long_wavelengths": 1.87, "electronic_permittivity": 3.49, "refractive_index_at_589_nm": 1.92, "refractive_index_at_589_nm_by_polarisation": {"along a": 1.92, "along b": 1.91, "along c": 1.94}, "birefringence_at_long_wavelengths": 0.041, "birefringence_at_589_nm": 0.035, "abbe_number": 21, "onset_of_direct_absorption_at_1_per_μm_eV": 4.05, "onset_above_band_gap_eV": 1.02, "onset_of_direct_absorption_at_10_per_μm_eV": 4.08, "direct_absorption_at_589_nm_per_μm": 0, "efficiency_of_an_ideal_solar_cell_0.5_μm_thick_by_direct_absorption_percent": 0.6}, "ground_state": {"method": "r²SCAN", "program": "dft", "energy_above_hull_meV_per_atom": 5, "magnetic_order": "none"}, "notes_on_the_results": {"notes": ["Every transition is moved up by 1.76 eV, which makes the least direct gap 3.06 eV, as in HSE06. The band gap in HSE06 is 3.03 eV, and without phonons nothing is absorbed between the two.", "The transition across r²SCAN's least direct gap, at a point near k = (0, 0.17, 1), is forbidden or nearly so: its Kane energy 2|p|²/m is under 0.01 eV. No transition at that point up to 3.0 eV higher has a mean Kane energy of 1 eV.", "Direct absorption that is under 1 per μm, but can still matter in a thick piece, begins at the least direct gap of 3.06 eV.", "Some polarisation reaches 1 per μm at 4.04 eV, and at 4.14 eV all of them do, a spread of 0.10 eV. By axis, it is first reached at 4.04 eV along a, 4.12 eV along b and 4.14 eV along c.", "Up to 10 eV, the mean ε₂, smoothed by 0.1 eV, has 5 peaks, of which the lowest in energy and the most prominent are 3.4 at 4.2 eV, 2.9 at 6.1 eV, 5.9 at 8.1 eV and 5.1 at 9.4 eV.", "Sunlight (AM1.5G) offers 1.7 mA/cm² above the band gap of 3.03 eV, of which a film 500 nm thick on a mirror, with no reflection at its front, absorbs 0.2. With only the radiative loss of a perfect absorber with that gap, a film's efficiency would be 0.6%. That is as uncertain as the absorption near the edge.", "The shift exceeds the gap that it corrects, so the strength of the absorption near the edge is uncertain. With an empty 5f shell, the real absorption can begin far under HSE06's gap. UO₃'s begins about 1 eV under it (Wei et al., Chem. Sci. 16, 6744, 2025), and uranyl salts absorb from 2.5 eV (Skrodzki et al., Sci. Rep. 8, 11629, 2018), though our HSE06 gives UO₂F₂ a gap of 5.0 eV. If p, d or f levels of Np form a band edge, spin–orbit coupling mixes them, which can brighten a weak or forbidden transition, though not one that parity forbids, and can shrink the spread between polarisations. r²SCAN misplaces the f levels of Np, so the transitions from or to them are unreliable.", "Spin–orbit coupling, which is left out, narrows the least direct gap by 0.41 eV, and may move the onsets by as much. The Abbe number would be lower, with the edge so near to blue light. A solar cell's efficiency could be far from this one."]}, "run_times": {"this_property": ["HSE06 single point with band energies (9 atoms, 72 k-points, bands at 4 k-points): 69 s on 16 vCPUs (AMD EPYC).", "r²SCAN single point with independent-particle optics, 2 runs (9 atoms, 96 k-points): 10 s (1 k-point for the optics, 26 empty bands) and 2.4 min (50 empty bands, k·p interpolation between the k-points) on 4 vCPUs (AMD EPYC).", "Together these used 29 vCPU-minutes."]}}